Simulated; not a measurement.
{"formula": "BaBi2O4", "space_group": "C2/m", "property": "point defect", "of": {"defect": "Ni on Bi's site", "site": ["Bi", "4i", 0.4296, 0, 0.736]}, "method": {"name": "r²SCAN+rVV10 supercell at one k-point, searched from several starting structures in PBEsol, relaxed in VASP, given its energies by single points in our DFT code, corrected for its size, and set against HSE06's band edges", "program": "VASP 6.6.1 for the supercells' structures, with our DFT code for their energies, our DFT code for the band edges and the permittivity, and pydefect 0.10.1 for the correction", "known_error": "Twenty-nine levels of Ti to Cu, nearly all in tetrahedral semiconductors, were 0.2 eV from measured ones on average, but both in gaps of over 3.5 eV were 0.8 too high; formation energies were 0.5 eV off for Schottky and Frenkel pairs, nearly all in halides, and a like calculation of neutral oxygen vacancies was 0.8 eV off. All those tests but the oxygen vacancies' had VASP's energies for the supercells, and not our DFT code's. The cells weren't relaxed again in our DFT code, which would usually change the energies only slightly. A capture's relaxation and emission peak are more sensitive to that."}, "notes": ["Charges from +1 to −3 were calculated, in a supercell of 56 atoms whose images lie 10.7 Å apart. There, at one mean-value k-point, away from Γ, VASP relaxed 25 defect structures with PBEsol, and then, with r²SCAN+rVV10, the best at each charge that the defect held. A relaxation stops, often at its first step in the second functional, once it is predicted to gain under 4 meV more in the first or 8 meV in the second, and that gain is counted. One that runs out of steps may have up to 50 meV left. The size correction (after Kumagai and Oba) uses a static permittivity of 9 to 38 by axis. Of two sites it is on the one that is lowest at a charge of −1, by 0.41 eV in PBEsol. Its other charges were started only there, and on another site its levels may differ.", "Where Ni has a partly filled d or f shell, its levels are less sure, since r²SCAN misplaces such a shell.", "The remaining notes are on the crystal's structure and ground state.", "Without spin–orbit coupling, a wide gap in r²SCAN+rVV10 of an oxide of Bi is typically within about 10% of the measured edge of absorption.", "With spin–orbit coupling a gap in r²SCAN+rVV10 is usually too narrow, so it needn't be nearer the real one than the gap without."], "caution": "Some of these results are doubtful; see the notes after them.", "values": {"host_band_gap_eV": 3.72, "stable_charges": [1, 0, -1], "transition_levels": [{"charges": "+1/0", "above_valence_band_eV": 1.0, "below_conduction_band_eV": 2.72}, {"charges": "0/-1", "above_valence_band_eV": 2.1, "below_conduction_band_eV": 1.62}], "formation_energy_with_fermi_level_at_valence_band_top_eV": {"+1": 0.52, "0": 1.52, "-1": 3.62, "-2": 7.61}, "formation_energy_with_fermi_level_in_mid_gap_eV": 1.52, "growth_for_these_energies": {"favours_the_defect": "most", "chemical_potentials_from_elements_at_0_K_eV": {"Ni": -0.99, "Bi": -1.29}, "in_equilibrium_with": ["solid NiO from the Materials Project", "solid BaNiO₃ from the Materials Project"]}, "unpaired_electrons": {"+1": 2, "0": 1, "-1": 2}, "capture_of_a_carrier": {"charge_before": -1, "captures": "hole", "zero_phonon_line_eV": 2.1, "relaxation_energy_eV": null, "mean_phonon_energy_meV": null, "huang_rhys_factor": null, "classical_barrier_to_nonradiative_capture_eV": null, "emission_peak_if_radiative_eV": null, "emission_width_at_300_K_eV": null}}, "structure": {"cell": {"a": 19.614, "b": 4.425, "c": 6.076, "beta": 91.65}, "sites": [["Ba", "4i", 0.232, 0, 0.2672], ["Bi", "4i", 0.0993, 0, 0.8142], ["Bi", "4i", 0.4296, 0, 0.736], ["O", "4i", 0.0843, 0, 0.165], ["O", "4i", 0.2022, 0, 0.8403], ["O", "4i", 0.3367, 0, 0.5785], ["O", "4i", 0.4033, 0, 0.0739]], "relaxed_in": "r²SCAN+rVV10", "starting_structure": "a calculated one, made by putting other elements into a structure from the Materials Project or the Crystallography Open Database and relaxing it with the learned potential PET-OMat"}, "ground_state": {"method": "r²SCAN+rVV10", "program": "our DFT code", "energy_above_hull_meV_per_atom": 0, "magnetic_order": "none"}, "notes_on_the_results": {"notes": ["Aligned by the mean electrostatic potential, HSE06's valence-band top lies 0.52 eV below r²SCAN+rVV10's, and its conduction-band bottom 0.19 eV above r²SCAN+rVV10's, whose gap is 3.02 eV with the supercell's settings. These values leave out spin–orbit coupling, which narrows the ground state's gap by 0.16 eV. Unless it is said below, a deep level stays put while those edges move, so its depth changes by that edge's shift.", "The formation energies and levels are from single points in our DFT code with r²SCAN+rVV10, at the same k-point, on the structures that VASP relaxed: the perfect cell's and the defect's at charges of +1, 0, −1 and −2. The elements' energies are our DFT code's too, as the chemical potentials are. The structures, the spins, the orbitals that decide which states count and the relaxation that follows a capture are VASP's. So are r²SCAN's own gap and band edges above, and the energy by which the perfect crystal traps a carrier, which therefore compares only roughly with the energies here.", "At a charge of −1, with two unpaired electrons and 80% of the atoms' spin on one Ni, it has 4 O at 1.82 to 2.17 Å, where Bi had 4 O at 2.03 to 2.31 Å, and lies 0.6 Å off the site. At a charge of 0, with one unpaired electron and 68% of the atoms' spin on one Ni, it has 4 O at 1.77 to 1.94 Å, where Bi had 4 O at 2.03 to 2.31 Å, and lies 0.8 Å off the site. At a charge of +1, with two unpaired electrons and 84% of the atoms' spin on one Ni and one O, it has 4 O at 1.70 to 1.92 Å, where Bi had 4 O at 2.03 to 2.31 Å, and lies 0.8 Å off the site.", "At a charge of −1 the defect can capture a hole from the valence-band top, which frees 2.10 eV. The energy that the atoms then give to phonons is uncertain, since before they move the captured carrier may lie partly in a band, so it isn't given, and nor is what follows from it. Any error in HSE06's gap passes into these energies. Transitions within Ni's own d or f shells weren't calculated. The hole is taken from its band's edge, though by this method it first traps itself in this crystal, by 0.50 eV, which would lower the zero-phonon line by as much.", "O₂ is taken as no richer than at 1000 K and 1 bar, and all else is at 0 K. With the Fermi level less than 0.09 eV below the conduction-band bottom its energy is below zero, so it would form until it had pushed the Fermi level back.", "At a charge of −2, where it isn't stable, the last carriers may be the band's own, which only so small a cell holds near the defect. Only the nearest neighbours are listed, so longer bonds may be left out. In such a compound of Bi, HSE06's gap may be too wide as well as too narrow, and the levels' depths err with it. The edges' error also passes into the formation energies of charged states, and of those with a shallow or localised carrier.", "The remaining notes are on the crystal's structure and ground state.", "The crystal's relaxation moved far from the starting structure."]}, "run_times": {"this_property": ["Our DFT code, r²SCAN single point (14 atoms, 36 k-points): 8 s on 4 vCPUs (AMD EPYC 9R45).", "Our DFT code, r²SCAN single point (14 atoms, 144 k-points): 12 s on 16 vCPUs (AMD EPYC).", "Our DFT code, r²SCAN single point with band energies, 4 runs (14 atoms): from 13 s (100 k-points, bands at 4 k-points) to 29 s (36 k-points, bands at 90 k-points) on 4 vCPUs (Intel Xeon), summing to 86 s.", "Our DFT code, HSE06 single point with band energies (14 atoms, 25 k-points, bands at 6 k-points): 93 s on 16 vCPUs (AMD EPYC).", "Our DFT code, r²SCAN DFPT Γ-point phonons, permittivity and Born charges with their ground state (14 atoms, 36 k-points, further k-points of its own for the field's response): 1.7 min on 4 vCPUs (Intel Xeon 6975P-C).", "pydefect, finite-size charge corrections, 24 runs: 2 to 3 s each on 4 vCPUs, summing to 64 s.", "Our DFT code, r²SCAN+rVV10 single point, 5 runs (56 atoms, 1 k-point): from 32 s to 2.8 min (spin-polarised, charged cell) on 4 vCPUs (Intel Xeon), summing to 9.6 min.", "Our DFT code, r²SCAN+rVV10 single point with band energies (14 atoms, 100 k-points, bands at 4 k-points): 35 s on 4 vCPUs (Intel Xeon).", "Its runs, timed or not, include those on the perfect crystal, and any on an element, but not those behind its hull of competing phases."]}}